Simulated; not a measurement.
{"molecule": "TaHCl4", "what": "How tetrachlorohydridotantalum ionises, takes up an electron and breaks into ions, in the gas", "formula": "HCl4Ta", "about": "Each species is calculated as one molecule in vacuum, in its lowest form found. Molecules are chosen to fill series, and some have never been made.", "series": ["The ions of MHCl4, in the gas", "The ions of TaCl4X, in the gas", "The ions of TaH₅₋ₙClₙ, in the gas", "The ions of TaHClₙ, in the gas", "Ions by the loss of H from MHCl4, in the gas", "Ions by the loss of X from TaCl4X, in the gas", "Ions by the loss of H from TaH₅₋ₙClₙ, in the gas", "Ions by the loss of H from TaHClₙ, in the gas", "Ions by the loss of Cl from MHCl4, in the gas", "Ions by the loss of Cl from TaCl4X, in the gas", "Ions by the loss of Cl from TaH₅₋ₙClₙ, in the gas", "Ions by the loss of Cl from TaHClₙ, in the gas"], "method": {"program": "PySCF 2.15.1, with density fitting. Our own code converges most of its orbitals, by direct minimisation, moves the atoms, and does some of its sums in a faster order.", "structures": "Relaxed in ωB97X-D3(BJ) and def2-TZVP (def2-SVP on C and H past 12 atoms), with core potentials beyond Kr, and with diffuse s and p functions for an anion. Differences of its forces gave the harmonic vibrations. Hirshfeld's charges and spins rest on spherical, spin-restricted Hartree–Fock atoms in their ground configurations, with fractional fillings.", "search": "A neutral's shapes, conformers and spins were searched with the learned potential OrbMol-v2, and then with DFT. Each ion was relaxed in its likely spins, first in def2-SVP, from the neutral's structure, from forms that the potential proposed and, with up to 8 atoms, from stretched and bent ones. It's the lowest form that any start reached, even if its bonds changed. Other isomers weren't searched for, and may lie lower.", "energies": "Differences of single points on those structures, with all electrons and scalar relativity (X2C), in x2c-TZVPPall with diffuse s, p and d functions (on H, x2c-TZVPall with a diffuse s). Each electronic state is the lowest found in ωB97X-D3(BJ), and the other methods start from it. Open shells are unrestricted, and so is a singlet where that was found to lower it. The main method is ωB97M-V, whose VV10 term is added after convergence, and B2GP-PLYP is a double hybrid. Each species has the spin that is lowest in ωB97M-V, unless all three other functionals put another lower. PBE0, and r²SCAN more so, tend to spread a hole or an extra electron too widely, which makes such ions too stable. An anion counts only if it holds its electron, in ωB97M-V and at its own structure, since the energy of one that doesn't depends on the basis.", "CCSD(T)": "On BHandHLYP's determinant of the same state, in x2c-QZVPPall with diffuse s to f functions (on H, x2c-TZVPPall with diffuse s and p). The empty orbitals are cut to the natural ones with fillings over about 10⁻⁴, and MP2 adds the rest. The valence is correlated, with the outer core of groups 1 to 12 and the filled d shell of groups 13 and 14. It isn't extrapolated to a complete basis.", "shared_terms": "Every method's value includes the same spin–orbit shift, from two-component X2C with Boettger's screening, in a split-valence basis, with 30% exact and 70% non-collinear Slater exchange, whose spin part is scaled where a transition metal's spin would otherwise change. In tests that scaling itself lowered a state by up to 0.14 eV (2% of an ionisation energy), and which states had it isn't recorded. The shift can also miss much of a degenerate level's lowering, which matters most in small radicals of heavy metals. Adiabatic values and thresholds are for 0 K, with the same unscaled zero-point energies. Vertical ones have none. An affinity is positive where the anion lies below the neutral.", "neutrals_whose_search_was_refined_in_PBE0-D3(BJ)_in_dft": ["TaHCl4", "TaCl4", "TaHCl3"]}, "checks_against_measurements": ["On 24 measured vertical ionisation energies of transition metals' compounds (d⁰ and d¹⁰ halides and oxides, metallocenes and two carbonyls), ωB97M-V is off by a mean of 0.22 eV (2.3%), which passes the limit of 5% that was set beforehand, as do its trends. It had no case like this one, so this counts as unchecked.", "On 23 measured adiabatic ionisation energies of transition metals' compounds (small oxides, carbonyls, Cp compounds and three monofluorides), ωB97M-V is off by a mean of 0.22 eV (2.9%), which passes the limit of 5% that was set beforehand, as do its trends. It had no case like this one, so this counts as unchecked.", "On 36 measured adiabatic electron affinities of transition metals' compounds (mostly oxides and carbonyls, with only two halides), ωB97M-V is off by a mean of 0.20 eV (9.8%), which passes the limit of 12% that was set beforehand, as do its trends. It had no case like this one, so this counts as unchecked.", "On 14 measured vertical detachment energies (two thirds of them of metal halides' closed-shell anions), ωB97M-V is off by a mean of 0.13 eV (2.7%), but that is too few to judge. It gave no value for 1 more. Its mean signed error is -2.0%, and its largest is 0.22 eV. Its differences between related molecules are 17% off, and 5 of the 5 that are clearly not zero have the right sign. The other methods' mean errors are PBE0-D3(BJ) 11.1% on 14, r²SCAN-D4 15.0% on 14, B2GP-PLYP-D3(BJ) 5.4% on 14, CCSD(T) 1.2% on 14.", "On 16 measured thresholds of dissociative ionisation (of halomethanes, three hydrides and three carbonyls), ωB97M-V is off by a mean of 0.25 eV (2.1%), which passes the limit of 3% that was set beforehand, as do its trends. It had no case like this one, so this counts as unchecked.", "Vertical affinities and the other thresholds have no check of their own."], "check_of_the_search": "120 of these molecules, of up to 25 atoms, were drawn at random and calculated again from other starts, with twice the search. Of 63 main-group ones, 59 kept their ionisation energies and adiabatic affinity within 0.05 eV (about 0.5% of an ionisation energy), and in 1 a value changed by over 0.2 eV or only one search found the ion. Of 57 with a transition metal, 54 kept their ionisation energies and adiabatic affinity within 0.05 eV (about 0.5% of an ionisation energy), and in none a value changed by over 0.2 eV or only one search found the ion.", "check_in_a_second_code": "Psi4 1.11 repeated ωB97M-V's single points for 56 small molecules drawn at random, from its own first guess and with no search for the electronic state. Of 99 adiabatic ionisation energies and affinities, 88 agree within 0.02 eV (about 0.2% of an ionisation energy, or 1% of an affinity), and 9 differ by over 0.1 eV. In 8 of those Psi4's total energies are the higher, as they would be if it stopped in a higher state. The median difference is 0.3 meV. ", "doubts": ["Some of these results are doubtful; see the notes after them."], "ionisation": {"vertical_ionisation_energy": {"eV": {"ωB97M-V": 10.85, "PBE0-D3(BJ)": 10.54, "r²SCAN-D4": 10.33, "B2GP-PLYP-D3(BJ)": 10.67, "CCSD(T)": 10.81}, "agreement": "They agree on its sign, and span 0.52 eV (5% of ωB97M-V's).", "of_which_eV": {"spin–orbit": 0.0}}, "adiabatic_ionisation_energy": {"eV": {"ωB97M-V": 9.68, "PBE0-D3(BJ)": 9.44, "r²SCAN-D4": 9.35, "B2GP-PLYP-D3(BJ)": 9.46, "CCSD(T)": 9.62}, "agreement": "They agree on its sign, and span 0.33 eV (3% of ωB97M-V's).", "of_which_eV": {"zero-point": -0.13, "spin–orbit": -0.01}}, "the_ion's_relaxation_from_the_neutral's_structure_in_ωB97M-V_eV": -1.03, "the_orbital_that_is_emptied_in_ωB97M-V": {"percent_on": {"Cl 3p": 63, "H 1s": 22, "Ta 5d": 11}, "rms_radius_Å": 2.2, "without_that_electron_it_is_a": "doublet"}}, "attachment": {"vertical_electron_affinity": {"eV": {"ωB97M-V": 1.9, "PBE0-D3(BJ)": 1.77, "r²SCAN-D4": 1.63, "B2GP-PLYP-D3(BJ)": 1.69, "CCSD(T)": 1.76}, "agreement": "They agree on its sign, and span 0.27 eV (14% of ωB97M-V's).", "of_which_eV": {"spin–orbit": 0.09}}, "adiabatic_electron_affinity": {"eV": {"ωB97M-V": 2.31, "PBE0-D3(BJ)": 2.09, "r²SCAN-D4": 1.97, "B2GP-PLYP-D3(BJ)": 2.07, "CCSD(T)": 2.18}, "agreement": "They agree on its sign, and span 0.34 eV (15% of ωB97M-V's).", "of_which_eV": {"zero-point": 0.06, "spin–orbit": 0.05}}, "anion's_vertical_detachment_energy": {"eV": {"ωB97M-V": 2.76, "PBE0-D3(BJ)": 2.57, "r²SCAN-D4": 2.41, "B2GP-PLYP-D3(BJ)": 2.51, "CCSD(T)": 2.59}, "agreement": "They agree on its sign, and span 0.35 eV (13% of ωB97M-V's).", "of_which_eV": {"spin–orbit": 0.07}}, "the_ion's_relaxation_from_the_neutral's_structure_in_ωB97M-V_eV": -0.38, "the_extra_electron's_orbital_in_the_relaxed_anion_in_ωB97M-V": {"percent_on": {"Ta 5d": 74, "Cl 3p": 20, "beyond the free atoms' filled and partly filled shells": 6}, "rms_radius_Å": 1.6, "without_that_electron_it_is_a": "singlet"}}, "breaking": {"a_threshold_is": "The least energy that an electron has to bring, for two parts at rest in their lowest forms. An ion can appear later than that, since no barrier or rate of breaking is calculated, and attachment happens only at the molecule's resonances, which aren't calculated either. A negative threshold means that the step gives out energy. To break a bond into neutrals or an ion pair, an electron usually has to excite the molecule first, which can take several eV more than the energy given. Only the breaks that are listed were calculated, and another, such as one within a ligand or the loss of H2 or HX, may need less.", "breaks": [{"parts": [{"species": "TaCl4", "name": "tantalum tetrachloride", "spins": {"TaCl4": "doublet", "TaCl4⁺": "singlet", "TaCl4⁻": "triplet"}, "in_ωB97M-V_eV": {"adiabatic ionisation energy": 7.26, "adiabatic electron affinity": 1.92}}, {"species": "H", "name": "hydrogen atom", "spins": {"H": "doublet", "H⁺": "singlet", "H⁻": "singlet"}, "in_ωB97M-V_eV": {"adiabatic ionisation energy": 13.45, "adiabatic electron affinity": 0.76}}], "thresholds": [{"bond dissociation energy at 0 K": "TaHCl4 → TaCl4 + H", "eV": {"ωB97M-V": 2.39, "PBE0-D3(BJ)": 2.39, "r²SCAN-D4": 2.49, "B2GP-PLYP-D3(BJ)": 2.45, "CCSD(T)": 2.48}, "agreement": "They agree on its sign, and span 0.10 eV (4% of ωB97M-V's).", "of_which_eV": {"zero-point": -0.23, "spin–orbit": -0.04}}, {"dissociative ionisation": "e⁻ + TaHCl4 → TaCl4⁺ + H + 2 e⁻", "eV": {"ωB97M-V": 9.65, "PBE0-D3(BJ)": 9.52, "r²SCAN-D4": 9.51, "B2GP-PLYP-D3(BJ)": 9.47, "CCSD(T)": 9.62}, "agreement": "They agree on its sign, and span 0.18 eV (2% of ωB97M-V's).", "of_which_eV": {"zero-point": -0.2, "spin–orbit": -0.02}, "dissociation_energy_of_TaHCl4⁺_into_these_in_ωB97M-V_eV": -0.04}, {"dissociative ionisation": "e⁻ + TaHCl4 → TaCl4 + H⁺ + 2 e⁻", "eV": {"ωB97M-V": 15.84, "PBE0-D3(BJ)": 16.03, "r²SCAN-D4": 16.1, "B2GP-PLYP-D3(BJ)": 16.02, "CCSD(T)": 16.08}, "agreement": "They agree on its sign, and span 0.26 eV (2% of ωB97M-V's).", "of_which_eV": {"zero-point": -0.23, "spin–orbit": -0.04}, "dissociation_energy_of_TaHCl4⁺_into_these_in_ωB97M-V_eV": 6.16}, {"dissociative attachment": "e⁻ + TaHCl4 → TaCl4⁻ + H", "eV": {"ωB97M-V": 0.47, "PBE0-D3(BJ)": 0.6, "r²SCAN-D4": 0.79, "B2GP-PLYP-D3(BJ)": 0.7, "CCSD(T)": 0.66}, "agreement": "They agree on its sign, and span 0.32 eV (68% of ωB97M-V's).", "of_which_eV": {"zero-point": -0.26, "spin–orbit": -0.06}, "dissociation_energy_of_TaHCl4⁻_into_these_in_ωB97M-V_eV": 2.77}, {"dissociative attachment": "e⁻ + TaHCl4 → TaCl4 + H⁻", "eV": {"ωB97M-V": 1.63, "PBE0-D3(BJ)": 1.8, "r²SCAN-D4": 1.81, "B2GP-PLYP-D3(BJ)": 1.94, "CCSD(T)": 1.76}, "agreement": "They agree on its sign, and span 0.31 eV (19% of ωB97M-V's).", "of_which_eV": {"zero-point": -0.23, "spin–orbit": -0.04}, "dissociation_energy_of_TaHCl4⁻_into_these_in_ωB97M-V_eV": 3.93}, {"ion pair": "e⁻ + TaHCl4 → TaCl4⁺ + H⁻ + e⁻", "eV": {"ωB97M-V": 8.88, "PBE0-D3(BJ)": 8.94, "r²SCAN-D4": 8.83, "B2GP-PLYP-D3(BJ)": 8.96, "CCSD(T)": 8.9}, "agreement": "They agree on its sign, and span 0.13 eV (1% of ωB97M-V's).", "of_which_eV": {"zero-point": -0.2, "spin–orbit": -0.02}}]}, {"parts": [{"species": "TaHCl3", "name": "trichlorohydridotantalum", "spins": {"TaHCl3": "doublet", "TaHCl3⁺": "singlet", "TaHCl3⁻": "triplet"}, "in_ωB97M-V_eV": {"adiabatic ionisation energy": 7.44, "adiabatic electron affinity": 1.72}}, {"species": "Cl", "name": "chlorine atom", "spins": {"Cl": "doublet", "Cl⁺": "triplet", "Cl⁻": "singlet"}, "in_ωB97M-V_eV": {"adiabatic ionisation energy": 12.99, "adiabatic electron affinity": 3.59}}], "thresholds": [{"bond dissociation energy at 0 K": "TaHCl4 → TaHCl3 + Cl", "eV": {"ωB97M-V": 3.87, "PBE0-D3(BJ)": 4.0, "r²SCAN-D4": 4.12, "B2GP-PLYP-D3(BJ)": 4.05, "CCSD(T)": 3.95}, "agreement": "They agree on its sign, and span 0.25 eV (6% of ωB97M-V's).", "of_which_eV": {"zero-point": -0.08, "spin–orbit": -0.07}}, {"dissociative ionisation": "e⁻ + TaHCl4 → TaHCl3⁺ + Cl + 2 e⁻", "eV": {"ωB97M-V": 11.31, "PBE0-D3(BJ)": 11.35, "r²SCAN-D4": 11.39, "B2GP-PLYP-D3(BJ)": 11.31, "CCSD(T)": 11.29}, "agreement": "They agree on its sign, and span 0.10 eV (1% of ωB97M-V's).", "of_which_eV": {"zero-point": -0.05, "spin–orbit": -0.06}, "dissociation_energy_of_TaHCl4⁺_into_these_in_ωB97M-V_eV": 1.63}, {"dissociative ionisation": "e⁻ + TaHCl4 → TaHCl3 + Cl⁺ + 2 e⁻", "eV": {"ωB97M-V": 16.86, "PBE0-D3(BJ)": 16.97, "r²SCAN-D4": 17.15, "B2GP-PLYP-D3(BJ)": 16.94, "CCSD(T)": 16.85}, "agreement": "They agree on its sign, and span 0.30 eV (2% of ωB97M-V's).", "of_which_eV": {"zero-point": -0.08, "spin–orbit": -0.05}, "dissociation_energy_of_TaHCl4⁺_into_these_in_ωB97M-V_eV": 7.18}, {"dissociative attachment": "e⁻ + TaHCl4 → TaHCl3⁻ + Cl", "eV": {"ωB97M-V": 2.15, "PBE0-D3(BJ)": 2.36, "r²SCAN-D4": 2.55, "B2GP-PLYP-D3(BJ)": 2.48, "CCSD(T)": 2.3}, "agreement": "They agree on its sign, and span 0.40 eV (19% of ωB97M-V's).", "of_which_eV": {"zero-point": -0.14, "spin–orbit": -0.07}, "dissociation_energy_of_TaHCl4⁻_into_these_in_ωB97M-V_eV": 4.46}, {"dissociative attachment": "e⁻ + TaHCl4 → TaHCl3 + Cl⁻", "eV": {"ωB97M-V": 0.29, "PBE0-D3(BJ)": 0.48, "r²SCAN-D4": 0.55, "B2GP-PLYP-D3(BJ)": 0.54, "CCSD(T)": 0.43}, "agreement": "They agree on its sign, and span 0.26 eV (90% of ωB97M-V's).", "of_which_eV": {"zero-point": -0.08, "spin–orbit": -0.03}, "dissociation_energy_of_TaHCl4⁻_into_these_in_ωB97M-V_eV": 2.59}, {"ion pair": "e⁻ + TaHCl4 → TaHCl3⁺ + Cl⁻ + e⁻", "eV": {"ωB97M-V": 7.73, "PBE0-D3(BJ)": 7.83, "r²SCAN-D4": 7.82, "B2GP-PLYP-D3(BJ)": 7.8, "CCSD(T)": 7.77}, "agreement": "They agree on its sign, and span 0.10 eV (1% of ωB97M-V's).", "of_which_eV": {"zero-point": -0.05, "spin–orbit": -0.02}}]}], "notes": ["In ωB97M-V the lowest dissociative ionisation here is e⁻ + TaHCl4 → TaCl4⁺ + H + 2 e⁻, at 9.65 eV. It's the lowest in the other methods too.", "In ωB97M-V the lowest dissociative attachment here is e⁻ + TaHCl4 → TaHCl3 + Cl⁻, at 0.29 eV. It's the lowest in the other methods too."]}, "structures": [{"species": "TaHCl4", "spin": "singlet", "in_ωB97X-D3(BJ)": {"parts": [{"part": "Ta", "count": 1, "Hirshfeld_charge_e": 0.58}, {"part": "H", "count": 1, "distances_Å": {"Ta–H": 1.725}, "Hirshfeld_charge_e": -0.09}, {"part": "Cl", "count": 2, "distances_Å": {"Ta–Cl": 2.295}, "Hirshfeld_charge_e": -0.14}, {"part": "Cl", "count": 2, "distances_Å": {"Ta–Cl": 2.266}, "Hirshfeld_charge_e": -0.1}], "angles_degrees": {"Cl–Ta–Cl": [95, 122, 158], "Cl–Ta–H": [79, 119]}, "zero_point_energy_eV": 0.358, "harmonic_wavenumbers_cm⁻¹": "89 99 133 147 158 378 390 397 422 619 922 2021", "atoms_Å": "Ta 0.000 0.000 0.000; H 0.246 1.137 -1.273; Cl 2.258 -0.206 -0.351; Cl -2.132 0.792 -0.305; Cl -0.496 -2.149 -0.519; Cl 0.178 0.693 2.150"}}, {"species": "TaHCl4⁺", "spin": "doublet", "⟨S²⟩_in_ωB97M-V": 0.75, "starts_relaxed": {"by the learned potential": 22, "by DFT": 10}, "in_ωB97X-D3(BJ)": {"parts": [{"part": "Ta", "count": 1, "Hirshfeld_charge_e": 0.69, "Hirshfeld_spin": 0.1}, {"part": "H", "count": 1, "distances_Å": {"Ta–H": 2.343}, "Hirshfeld_charge_e": 0.13, "Hirshfeld_spin": 0.69}, {"part": "Cl", "count": 3, "distances_Å": {"Ta–Cl": 2.213}, "Hirshfeld_charge_e": 0.04, "Hirshfeld_spin": 0.06}, {"part": "Cl", "count": 1, "distances_Å": {"Ta–Cl": 2.206}, "Hirshfeld_charge_e": 0.05, "Hirshfeld_spin": 0.02}], "angles_degrees": {"Cl–Ta–Cl": [105, 106, 113], "Cl–Ta–H": [74, 75, 180]}, "zero_point_energy_eV": 0.231, "harmonic_wavenumbers_cm⁻¹": "109 111 130 130 140 336 338 442 469 479 480 558", "atoms_Å": "Ta 0.000 0.000 0.000; H 0.499 2.263 -0.347; Cl 1.871 0.017 -1.182; Cl -1.734 0.826 -1.100; Cl -0.473 -2.130 0.326; Cl 0.247 0.870 2.020"}}, {"species": "TaHCl4⁻", "spin": "doublet", "⟨S²⟩_in_ωB97M-V": 0.75, "starts_relaxed": {"by the learned potential": 22, "by DFT": 10}, "in_ωB97X-D3(BJ)": {"parts": [{"part": "Ta", "count": 1, "Hirshfeld_charge_e": 0.36, "Hirshfeld_spin": 0.81}, {"part": "H", "count": 1, "distances_Å": {"Ta–H": 1.752}, "Hirshfeld_charge_e": -0.15, "Hirshfeld_spin": 0.01}, {"part": "Cl", "count": 2, "distances_Å": {"Ta–Cl": 2.412}, "Hirshfeld_charge_e": -0.36, "Hirshfeld_spin": 0.08}, {"part": "Cl", "count": 2, "distances_Å": {"Ta–Cl": 2.338}, "Hirshfeld_charge_e": -0.25, "Hirshfeld_spin": 0.01}], "angles_degrees": {"Cl–Ta–Cl": [90, 91, 137, 177], "Cl–Ta–H": [89, 112]}, "zero_point_energy_eV": 0.299, "harmonic_wavenumbers_cm⁻¹": "59 99 120 138 139 297 313 341 364 500 554 1902", "atoms_Å": "Ta 0.000 0.000 0.000; H 0.219 0.970 -1.442; Cl 2.356 -0.515 -0.056; Cl -2.341 0.581 -0.037; Cl -0.520 -2.219 -0.524; Cl 0.305 1.260 1.946"}}], "notes_on_the_results": {"doubts": ["The singlet of TaCl4⁻ lies too close to its triplet to be sure of its spin."]}, "run_times": ["ωB97X-D3(BJ) relaxations of a neutral species, with its vibrations, and its single points in four functionals and with spin–orbit coupling, and its ions at that structure, its Hartree–Fock orbitals and its dipole in small fields, in PySCF, 2 runs (5 to 6 atoms): 520 to 790 s each on 8 vCPUs (AMD EPYC).", "CCSD(T) in a quadruple-zeta basis, in PySCF, 18 runs (5 to 6 atoms): 127 to 4,240 s each on 16 vCPUs (AMD EPYC, Intel Xeon).", "search over the ions' shapes, conformers and spins, with the learned potential OrbMol-v2, 3 runs (5 to 6 atoms): 21 to 27 s each on 4 vCPUs (AMD EPYC).", "ωB97X-D3(BJ) relaxations of a cation, with its vibrations, and its single points in four functionals and with spin–orbit coupling, in PySCF, 2 runs (5 to 6 atoms): 286 to 1,312 s each on 8 vCPUs (AMD EPYC).", "ωB97X-D3(BJ) relaxations of an anion, with its vibrations, and its single points in four functionals and with spin–orbit coupling, in PySCF, 2 runs (5 to 6 atoms): 1,325 to 1,718 s each on 8 vCPUs (AMD EPYC).", "ωB97X-D3(BJ) relaxations of a neutral species, with its vibrations, and its single points in four functionals and with spin–orbit coupling, and its ions at that structure, its Hartree–Fock orbitals and its dipole in small fields, in PySCF, 3 runs (1 to 5 atoms): 6 to 789 s each on 4 vCPUs (AMD EPYC).", "CCSD(T) in a quadruple-zeta basis, in PySCF, 6 runs (1 atoms): 4 to 10 s each on 4 vCPUs (AMD EPYC).", "ωB97X-D3(BJ) relaxations of a cation, with its vibrations, and its single points in four functionals and with spin–orbit coupling, in PySCF, 3 runs (1 to 5 atoms): 4 to 423 s each on 4 vCPUs (AMD EPYC).", "ωB97X-D3(BJ) relaxations of an anion, with its vibrations, and its single points in four functionals and with spin–orbit coupling, in PySCF, 3 runs (1 to 5 atoms): 4 to 1,218 s each on 4 vCPUs (AMD EPYC)."]}